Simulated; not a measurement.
{"formula": "Sc3Ni2Si4", "space_group": "Pnma", "property": "relaxed structure and formation energy", "method": {"name": "r²SCAN", "program": "dft", "known_error": "On alloys and other crystals with few anions or none in our tests, it missed measured formation enthalpies by 0.05 eV per atom and volumes by 1.5% on average. Its competing phases and elements may have used one too. Put on one zero, their energies agreed within 0.13 meV per atom in nine of ten, but about one magnetic run in fifty ended in another state."}, "notes": ["A learned potential took the relaxation's first steps, and DFT finished it. No distortion of lower symmetry was looked for, except any that an order of spins or orbitals brings, so the crystal may be unstable against one.", "The hull is built from a list of measured and predicted phases of these elements, in the same method. Most of those were relaxed by a learned potential and then loosely by DFT, which in a few left the potential's cell as it was.", "In our tests the cohesive energies of 22 transition metals missed by 0.4 eV per atom on average, and a compound carries its elements' errors in proportion.", "The states at the Fermi level are averaged over about 0.1 eV.", "A label such as Sc1 counts that element's sites, in the structure's order.", "The formation energy is relative to hcp Sc (ferromagnetic in r²SCAN, unlike the real metal; the moments lower it by about 40 meV per atom), ferromagnetic fcc Ni and diamond Si.", "Our list of phases has no other structure of this formula, so none was compared."], "structure": {"cell": {"a": 11.653, "b": 3.965, "c": 11.911}, "sites": [["Sc", "4c", 0.0187, 0.25, 0.1862], ["Sc", "4c", 0.2466, 0.25, 0.3497], ["Sc", "4c", 0.305, 0.25, 0.0799], ["Ni", "4c", 0.4111, 0.25, 0.5274], ["Ni", "4c", 0.4522, 0.25, 0.8654], ["Si", "4c", 0.0568, 0.25, 0.4668], ["Si", "4c", 0.1083, 0.25, 0.9371], ["Si", "4c", 0.1236, 0.25, 0.7343], ["Si", "4c", 0.3275, 0.25, 0.702]], "relaxed_in": "r²SCAN", "before_relaxation": {"source": "a calculated one from the Materials Project", "space_group": "Pnma", "cell": {"a": 11.66, "b": 3.971, "c": 11.91}, "sites": [["Sc", "4c", 0.0195, 0.25, 0.1865], ["Sc", "4c", 0.247, 0.25, 0.3497], ["Sc", "4c", 0.3047, 0.25, 0.0797], ["Ni", "4c", 0.4101, 0.25, 0.5272], ["Ni", "4c", 0.4509, 0.25, 0.8656], ["Si", "4c", 0.057, 0.25, 0.4671], ["Si", "4c", 0.1075, 0.25, 0.9368], ["Si", "4c", 0.1227, 0.25, 0.7341], ["Si", "4c", 0.3268, 0.25, 0.702]]}}, "values": {"formation_energy_eV_per_atom": -0.863, "energy_above_hull_meV_per_atom": 0, "cohesive_energy_eV_per_atom": 5.31, "band_gap_eV": 0.0, "states_at_fermi_level_per_eV_per_atom": 0.37, "unenhanced_sommerfeld_coefficient_mJ_per_K2_per_mol_of_atoms": 0.88, "density_g_per_cm3": 4.4, "volume_Å3_per_atom": 15.29, "magnetic_order": "none", "dimensions_of_bonding": 3, "is_polar": false, "nearest_neighbours_Å": {"Ni–Si": 2.27, "Sc–Si": 2.61}, "neighbours": {"Sc1": "8 Si at 2.68 to 3.37 Å, 5 Ni (1 at 2.84, 2 at 2.86 and 2 at 2.93 Å) and 3 Sc (1 at 3.20, 1 at 3.29 and 1 at 3.57 Å)", "Sc2": "7 Si at 2.61 to 2.85 Å, 3 Ni (1 at 2.86 and 2 at 3.05 Å) and 5 Sc (1 at 3.20, 2 at 3.29 and 2 at 3.44 Å)", "Sc3": "8 Si at 2.83 to 2.99 Å, 5 Ni (1 at 3.08, 2 at 3.27 and 2 at 3.52 Å) and 4 Sc (1 at 3.29, 2 at 3.44 and 1 at 3.57 Å)", "Ni1": "4 Si (2 at 2.27, 1 at 2.30 and 1 at 2.34 Å), 6 Sc (1 at 2.84, 3 at 2.86 and 2 at 3.27 Å) and 2 Ni at 2.94 Å", "Ni2": "5 Si (3 at 2.32, 1 at 2.34 and 1 at 2.43 Å) and 5 Sc (2 at 2.93, 2 at 3.05 and 1 at 3.08 Å)", "Si1": "3 Ni (2 at 2.32 and 1 at 2.34 Å), 2 Si at 2.51 Å and 4 Sc (1 at 2.61, 2 at 2.89 and 1 at 2.99 Å)", "Si2": "3 Ni (2 at 2.27 and 1 at 2.34 Å), 1 Si at 2.42 Å and 6 Sc at 2.81 to 3.15 Å", "Si3": "1 Ni at 2.32 Å, 2 Si at 2.41 and 2.42 Å and 6 Sc (2 at 2.75, 2 at 2.83 and 2 at 2.85 Å)", "Si4": "2 Ni at 2.30 and 2.43 Å, 1 Si at 2.41 Å and 6 Sc (2 at 2.68, 2 at 2.79 and 2 at 2.90 Å)"}, "lowest_mixture_of_other_formulas": [{"formula": "Sc5Ni4Si6", "space_group": "Immm", "share_of_atoms": 0.556, "formation_energy_eV_per_atom": -0.877, "structure_is_by_analogy": true}, {"formula": "ScNiSi2", "space_group": "Cmcm", "share_of_atoms": 0.296, "formation_energy_eV_per_atom": -0.771, "structure_is_by_analogy": true}, {"formula": "ScSi", "space_group": "Cmcm", "share_of_atoms": 0.148, "formation_energy_eV_per_atom": -0.87, "structure_is_from": "the Materials Project"}], "energy_above_that_mixture_meV_per_atom": -19}, "notes_on_the_results": {"notes": ["The relaxed crystal is itself among the listed phases, one from the Materials Project, and the Materials Project or the COD lists a sample in its space group.", "No lower state came from starting with parallel or opposed spins."]}, "run_times": {"relaxation_and_ground_state": ["The learned potential PET-OMat, first guess at the structure, which DFT may not use (36 atoms): 8 s on 4 vCPUs (Intel Xeon).", "r²SCAN single point, 13 runs: from 16 s (36 atoms, 81 k-points, light settings) to 89 s (72 atoms, 40 k-points, spin-polarised, light settings) on 16 vCPUs (AMD EPYC), summing to 8.3 min.", "r²SCAN relaxation (36 atoms, 84 k-points, 6 steps): 41 s on 16 vCPUs (AMD EPYC).", "r²SCAN single point with band energies (36 atoms, 90 k-points, bands at 87 k-points): 64 s on 16 vCPUs (AMD EPYC).", "Together these used 2.7 vCPU-hours."]}}